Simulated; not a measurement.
{"formula": "La2O(CN2)2", "space_group": "C2/c", "property": "large polarons", "method": {"name": "r²SCAN, by Fröhlich's model and Feynman's solution of it, from the band masses, the Born charges and the vibrations at Γ", "program": "dft", "known_error": "In our tests on six simple semiconductors and halides, the electrons' coupling lay within 20% of the value that follows from measurements in five (listed by Devreese, arXiv:cond-mat/0004497) and was half of it in CuCl (whose measured phonon we took from memory), and holes, edges of d or f bands and compounds of Pb, Bi or Po weren't tested."}, "notes": ["Masses are in electron masses, at the polar phonons' energy from each band edge, and α is the Fröhlich coupling. The model leaves out short-range forces, which can trap a carrier whatever its α.", "Here k is in the reciprocal vectors of the cell that is given.", "The remaining notes are on the crystal's structure and ground state.", "The gap in r²SCAN is typically 20 to 30% too narrow, by our tests."], "structure": {"cell": {"a": 13.54, "b": 6.262, "c": 6.108, "beta": 104.76}, "sites": [["La", "8f", 0.1006, 0.2146, 0.0754], ["C", "8f", 0.1526, 0.2736, 0.6116], ["O", "4e", 0, 0.9741, 0.25], ["N", "8f", 0.0922, 0.3823, 0.4705], ["N", "8f", 0.2084, 0.1582, 0.7523]], "relaxed_in": "r²SCAN", "starting_structure": "a measured one from the Crystallography Open Database"}, "values": {"electron_frohlich_coupling": 3.31, "electron_polaron_binding_meV": 184, "electron_polaron_mass_m_e": 3.4, "hole_frohlich_coupling": null, "hole_polaron_binding_meV": null, "hole_polaron_mass_m_e": null, "mean_longitudinal_polar_phonon_meV": 53}, "ground_state": {"method": "r²SCAN", "program": "dft", "energy_above_hull_meV_per_atom": 0, "magnetic_order": "none"}, "notes_on_the_results": {"notes": ["ε∞ is 4.33 and ε₀ is 14.0, and 1/ε∞ − 1/ε₀, as a mean over directions, is 0.161. The longitudinal polar modes that screen most lie between 39 and 83 meV.", "Electrons, at a point near k = (0.23, 0, −0.33): the conductivity mass is 1.6, and α uses ⟨√m⟩² = 1.6. Summed over the polar modes, α is 3.31, and with a mean phonon of 53 meV the length √(ħ/2mω) is 6.8 Å. The polaron is bound by 184 meV, and its mass is 3.4. By direction and band, the masses run from about 1.0 to 3.1 or more, so one mass stands for them only roughly.", "Holes, at the zone-boundary point k = (0.5, 0.5, −0.5): the conductivity mass is 2.1, and α uses ⟨√m⟩² = 2.6. Summed over the polar modes, α is 4.30, and with a mean phonon of 53 meV the length √(ħ/2mω) is 5.2 Å. The polaron is bound by 243 meV, and its mass is 10. With the band's anisotropy, the coupling adds to the polaron's mass, to first order, as α = 6.25 would in a round band. By direction and band, the masses run from about 0.83 to 17 or more, so one mass stands for them only roughly. The polaron's mass is unsure, since at so strong a coupling it rises steeply with any error in α, and the carrier may trap itself. None of these numbers for the holes counts as a value, since in some directions their band turns back short of the energy at which its mass is fitted, so that the fitted masses jump from one direction to the next, and since in r²SCAN another valley, or a flat stretch of the band, lies within 0.05 eV of their edge, and the model leaves that out.", "Each band within 0.12 eV of an edge is calculated out to 0.4 Å⁻¹ from it, and interpolated smoothly between the calculated directions. The conductivity mass is from the carriers' mean squared speed in those bands, by Boltzmann's weights. Their kT is set to two fifths of the phonons' energy, so that a parabolic band's current would be carried at that energy.", "For the coupling and the range of masses, a band is taken as a parabola in each direction, which understates α and the polaron's mass where it flattens further out. Where it doesn't reach the phonons' energy, the parabola is fitted where it comes nearest to that, and is rough. In the coupling, a split-off band counts by its Boltzmann factor at 300 K, or is left out if it's over 0.04 eV away and flat in some direction. A polaron's mass is the conductivity mass times the factor that Feynman's whole solution gives for the ellipsoid that best fits its band."]}, "run_times": {"this_property": ["r²SCAN DFPT Γ-point phonons, permittivity and Born charges with their ground state (18 atoms, 48 k-points, further k-points of its own for the field's response): 26 s on 16 vCPUs (AMD EPYC).", "r²SCAN single point with band energies, 2 runs (18 atoms, 48 k-points): 12 s (bands at 197 k-points) and 17 s (bands at 189 k-points) on 16 vCPUs (AMD EPYC).", "r²SCAN single point with band energies (18 atoms, 48 k-points, bands at 1 k-point): 6 s on 4 vCPUs (AMD EPYC).", "Together these used 15 vCPU-minutes."]}}